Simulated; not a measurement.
{"formula": "KSi2P3", "space_group": "C2/c", "property": "relaxed structure and ground state", "method": {"name": "BLYP", "program": "dft", "in_general": "The crystal is relaxed with density functional theory in a plane-wave PAW code, using BLYP, a GGA functional, with spin. DFT starts from a learned potential's guess (PET-MAD or PET-OMat) where that lies near the starting structure, and from the starting structure too where the guess goes far. A few collinear magnetic orders are tried wherever a moment survives, and the relaxation keeps the starting symmetry unless such an order lowers it. All this is at 0 K, for perfectly ordered crystals, without zero-point energy, spin–orbit coupling, a Hubbard U or long-range dispersion forces."}, "values": {"volume_Å3_per_atom": 24.23, "density_g_per_cm3": 2.15, "formation_energy_eV_per_atom": -0.387, "band_gap_eV": 1.16, "least_direct_gap_eV": 1.22, "magnetic_order": "none"}, "structure": {"cell": {"a": 10.395, "b": 10.395, "c": 21.689, "beta": 96.91}, "sites": [["K", "8f", 0.0785, 0.1874, 0.0658], ["K", "8f", 0.171, 0.437, 0.4341], ["Si", "4e", 0, 0.0599, 0.25], ["Si", "4e", 0, 0.5646, 0.25], ["Si", "8f", 0.0309, 0.1878, 0.8729], ["Si", "8f", 0.2193, 0.4378, 0.6277], ["Si", "8f", 0.2476, 0.1878, 0.75], ["P", "8f", 0.0791, 0.3131, 0.5656], ["P", "8f", 0.1026, 0.431, 0.1856], ["P", "8f", 0.115, 0.0562, 0.684], ["P", "8f", 0.1349, 0.1935, 0.3144], ["P", "8f", 0.1481, 0.3193, 0.816], ["P", "8f", 0.1717, 0.0624, 0.9345]], "relaxed_in": "BLYP", "starting_structure": "a measured one from the Crystallography Open Database", "before_relaxation": {"space_group": "C2/c", "cell": {"a": 10.133, "b": 10.138, "c": 21.118, "beta": 96.88}, "sites": [["K", "8f", 0.079, 0.1879, 0.067], ["K", "8f", 0.1706, 0.4373, 0.433], ["Si", "4e", 0, 0.061, 0.25], ["Si", "4e", 0, 0.564, 0.25], ["Si", "8f", 0.031, 0.1875, 0.8736], ["Si", "8f", 0.2192, 0.4375, 0.6266], ["Si", "8f", 0.2484, 0.1877, 0.75], ["P", "8f", 0.0787, 0.3125, 0.5639], ["P", "8f", 0.1013, 0.4301, 0.1847], ["P", "8f", 0.1156, 0.0556, 0.6838], ["P", "8f", 0.134, 0.1953, 0.3153], ["P", "8f", 0.1488, 0.3195, 0.8164], ["P", "8f", 0.1718, 0.0623, 0.9361]]}}, "measured": ["Measured at an unlisted temperature: a = 10.133 Å, b = 10.138 Å, c = 21.118 Å and β = 96.88° (Feng et al., Journal of Solid State Chemistry, 2013; COD 1562574). The relaxed volume is 8.0% larger. In the measured cell, the relaxed fractional coordinates put every atom within 0.04 Å of its measured place."], "notes_on_the_results": {"notes": ["Relaxed KSi₂P₃: space group C2/c, 48 atoms in the primitive cell, 24.23 Å³ per atom, 2.15 g/cm³", "Neighbours: K1 and K2 have 8 P at 3.37 to 3.68 Å and 2 K at 3.67 to 3.68 Å. Si1, Si2 and Si5 have 4 P at 2.31 to 2.32 Å [SiP₄ tetrahedron, angles 105 to 117°]. Si3 and Si4 have 4 P at 2.27 to 2.30 Å [SiP₄ tetrahedron, angles 108 to 115°]. P1 and P6 have 2 Si at 2.27 Å (108° apart) and 4 K at 3.37 to 3.68 Å. P2, P3, P4 and P5 have 3 Si at 2.29 to 2.32 Å and 2 K at 3.59 to 3.61 Å. The shortest Si–Si distance is 3.64 Å.", "Formation energy: −0.387 eV per atom, from bcc K (space group Im-3m), Si (space group Fd-3m) and black P (space group Cmce; measured enthalpies usually start from red P or else from white P, which lies higher).", "Magnetism: no moments survive from a start with parallel spins.", "Band gap (BLYP): 1.16 eV, indirect, from a point near k = (0.25, 0.25, 0.25) to Γ. At their nearest, the two edges' k-points lie 0.23 Å⁻¹ apart. The least direct gap is 1.22 eV, at a point near k = (0, 0.04, 0). Here k is in the reciprocal axes of the conventional cell."]}, "run_times": {"this_calculation": ["The learned potential PET-MAD, first guess at the structure, which DFT may not use (48 atoms): 13 s on 4 vCPUs (AMD EPYC).", "BLYP single point (48 atoms, 15 k-points, spin-polarised): 13 s on 16 vCPUs (AMD EPYC).", "BLYP relaxation, 3 runs (48 atoms): from 16 s (9 k-points, 5 steps) to 77 s (48 k-points, 4 steps) on 16 vCPUs, summing to 1.9 min.", "BLYP single point with band energies, 5 runs (48 atoms, 9 k-points): from 7 s (bands at 6 k-points) to 25 s (bands at 33 k-points) on 16 vCPUs, summing to 77 s.", "Together these used 55 vCPU-minutes."]}}